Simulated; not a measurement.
{"property": "capture of carriers at a defect's level", "host": "Hf₀.₅Zr₀.₅O₂ in hafnia's polar orthorhombic form, with Hf and Zr in alternate (001) planes", "formula": "HfZrO4", "space_group": "Pc", "defect": "Ta on a site of Hf next to a vacancy of Hf", "symbol": "Ta_Hf–v_Hf", "level": "(+1/0)", "series": ["Capture at the levels of Ta_Hf–v_Hf in Hf₀.₅Zr₀.₅O₂ in hafnia's polar orthorhombic form, with Hf and Zr in alternate (001) planes", "Capture at the (+1/0) level of Ta_Hf in Hf₀.₅Zr₀.₅O₂ in hafnia's polar orthorhombic form, with Hf and Zr in alternate (001) planes, alone and with a neighbouring defect", "Capture at the (+1/0) level of v_Hf in Hf₀.₅Zr₀.₅O₂ in hafnia's polar orthorhombic form, with Hf and Zr in alternate (001) planes, alone and with a neighbouring defect"], "method": "Every value is calculated by DFT, and not measured, in our plane-wave PAW DFT code. Each is under its method's name: the screened hybrid HSE06; DD-r²SCAN, which is r²SCAN with a share of 1/ε∞ = 0.205 of unscreened exact exchange; the middle-range hybrid HISS; or plain r²SCAN, whose gap is too narrow. The cell has 144 sites, on r²SCAN's lattice, with one mean-value k-point and smooth cutoffs centred on 510 eV (HSE06 and HISS) and 540 eV (DD-r²SCAN and r²SCAN). Each charge's start came from a search of many sites, shapes and spins in r²SCAN and HSE06, on an earlier build. HSE06 relaxed those starts. To find two states that a downhill path joins, one charge's structure is then given the other charge and relaxed. Each method relaxed both states at those spins, and followed each along the line through the minima, with closed shells kept unpolarised. Lower electronic states were searched for at both minima's structures, and not at the other points. The points take a looser SCF tolerance than the default, which moved a test's energy by under 0.2 meV. Where the carrier leaves its orbital on the defect, the difference of the two curves is extended as a straight line. Levels have Kumagai and Oba's correction (Phys. Rev. B 89, 195205), and count from that method's own band edges. The ions beyond the cell are added, as a second vibration that a point charge displaces, to the relaxation energies, Huang–Rhys factors, light, barriers and cross-sections. Cross-sections follow Alkauskas, Yan and Van de Walle (Phys. Rev. B 90, 075202), on each method's anharmonic curves. All take HSE06's electron–phonon coupling with the bands within 26 meV of the edge, uncorrected for the cell's charge, and a point charge's Sommerfeld factor at HSE06's harmonic mean mass. That analysis is by our own code. There is no spin–orbit coupling, dispersion term, vibrational entropy or narrowing of the gap by vibrations.", "lab_check": {"result": "This kind missed most of the marks that were set before it was compared with measurements. Only its levels passed. The figures are HSE06's, mostly for Si, Ge and GaN, and no gate oxide or silicon nitride was checked.", "levels": "Passed in HSE06 and DD-r²SCAN, and missed in the other two. 55 of 57 were found, and missed by 0.13 eV on average (10% of the gap), and by up to 0.67. DD-r²SCAN's missed by 0.13, HISS's by 0.18 and r²SCAN's by 0.28. Differences within a host missed by 0.14 eV, which is 90% of their mean size, though those over 0.2 eV had the right sign in 93% of pairs. The only three in oxides (Ga₂O₃ and ZnO) were all about 0.4 eV too shallow (34 to 71% of their depth). HSE06's gaps of GaN and AlN are 8% too narrow, and the other hybrids' 5 to 16% too wide. Oxides' gaps may be further off.", "relaxation_energies": "Missed. 20 were too large by 0.17 eV on average (53% of the measured mean), as an offset and not a factor, and the other hybrids' were larger still. In GaN about 0.07 eV of that comes from how the measured ones are defined. Changes within a host were good to 28%, and those over 0.1 eV had the right sign in 96% of pairs. Ten phonon energies were 37% too low, largely as they leave out the ions beyond the cell.", "light": "Missed. All 16 energies were too low, by 0.45 eV on average (17%; DD-r²SCAN's missed by 12% and HISS's by 11%) and by up to 1.3 in ZnO, though changes over 0.2 eV within a host all had the right sign. Ten widths in GaN were within 11% on average, but their order was unreliable.", "cross_sections": "Missed badly. 30 of 44 got a value. The 16 that release under three times their relaxation energy were off by a median factor of 10, and by up to 10⁵. The other 14 were off by a median factor of about 6,000, and by up to 10¹⁰ or more, nearly all too low, as were all 7 at attractive centres.", "barriers": "Missed. The cross-sections' own had a value for only 11, which missed by 0.02 eV on average, or as much as their size. Of the 16 classical barriers on the curves, 8 were under 0.1 eV, and the rest were 0.12 to 2.3 eV. So a high barrier or a small cross-section here doesn't show that the real capture is slow."}, "known_error": "A random sample, of 69 levels of 25 defects, was repeated in HSE06 in a cell about twice as large, at one k-point. In gaps over 2 eV the levels moved by 0.3% of the gap on average, the relaxation energies by 1.5% of their mean and the barriers by 5% of theirs. In narrower gaps those were 1.3%, 7% and 27%, the last mostly in a few cases. Cross-sections typically moved under twofold, but at worst by over 10⁵ (in Ge). By the later, fuller set of those repeats, about one in nine distances between the minima, and one in seven Huang–Rhys factors, moved by 10% or more. Searching 26 crossings in all coordinates changed their barriers by about 20% of their mean, and lowered 5 by over 0.1 eV. In a small cell, VASP's HSE06 repeated 172 sums of the two relaxation energies to 0.3% of their mean in the wider gaps, and to 0.5% in the narrower. In one more it ended in another electronic state, and was 55% higher. A barrier that rests on an extended curve is rough. Searching 61 defects again, with three times the random moves, found a lower state at 7 of their 183 stable charges (4%).", "definitions": "Q is the mass-weighted distance along the straight line from the higher charge's minimum (x = 0) to the lower's (x = 1). A charge's relaxation energy is its energy at the other's structure above its own minimum. Its phonon energy is from the cell's curvature along Q about that minimum, and its Huang–Rhys factor counts the phonons in its relaxation. A barrier on the curves is the least classical energy at which the two states meet, with the carrier at its band's edge. Tunnelling or a crossing off the line can make a real activation energy far lower, and a repulsive centre's field adds to it. Marcus's is (released − λ)²/4λ, for the mean relaxation energy λ, where the two are within twofold. A capture is inverted if it releases more than the final charge's relaxation energy. Light's energies are vertical ones, between the level and that band's edge. They're given where they lie in the gap and both charges keep the carrier on the defect, and don't show that it glows. A width is at half height, for a Gaussian. It takes one vibration along the line for all those in the cell, and so is narrower than they would give wherever soft and stiff ones both take part. A cross-section is for direct capture by many phonons alone, into one final structure, and is the coefficient over √(3kT/m), with the density-of-states mass. It leaves out capture through excited or hydrogen-like states, other vibrations, Auger capture and light, so a real one can be far larger. The carrier is taken to be in its band, though many oxides trap holes by themselves. A host's atom between the sites, with an empty site beside it, has sometimes just swung aside by about 1 Å, with its bonds whole. A small v is a vacancy.", "notes_with_values_in_HSE06_unless_they_name_another_method": ["In this host HSE06 traps a hole with no defect, about 0.35 eV from its band's edge. So a defect binds one only by as much as its level is deeper than that.", "Some of these results are doubtful; see the notes after them."], "band_gap_eV": {"HSE06": 5.62, "DD-r²SCAN": 6.33, "HISS": 6.49, "r²SCAN": 4.47}, "level_above_valence_band_eV": {"HSE06": 1.48, "DD-r²SCAN": 1.67, "HISS": 2.0, "r²SCAN": 0.6}, "distance_between_the_minima_u½Å": {"HSE06": 6.05, "DD-r²SCAN": 6.03, "HISS": 6.02, "r²SCAN": 6.12}, "longest_move_of_an_atom_Å": {"HSE06": 1.03, "DD-r²SCAN": 1.02, "HISS": 1.02, "r²SCAN": 1.04}, "part_of_each_relaxation_energy_from_ions_beyond_the_cell_eV": 0.29, "states": [{"charge": 1, "net_spin_μB": 0, "structure_in_HSE06": "One O lies between the sites, with 2 O at 1.42 to 1.43 Å. One Ta lies on a 7-fold site of Hf, with 7 O at 1.95 to 2.21 Å. A 3-fold site of O is empty, 1.75 Å from the O and 5.35 Å from the Ta. A 7-fold site of Hf is empty, 1.03 Å from the O and 3.48 Å from the Ta. The two empty sites are 2.04 Å apart. Those two atoms are 3.93 Å apart.", "relaxation_energy_eV": {"HSE06": 2.44, "DD-r²SCAN": 2.54, "HISS": 3.09, "r²SCAN": 1.46}, "phonon_energy_meV": {"HSE06": 86, "DD-r²SCAN": 86, "HISS": 95, "r²SCAN": 74}, "Huang_Rhys_factor": {"HSE06": 29.0, "DD-r²SCAN": 30.0, "HISS": 33.0, "r²SCAN": 19.0}}, {"charge": 0, "net_spin_μB": 1, "structure_in_HSE06": "One O lies between the sites, with 1 O at 1.31 Å and 1 Zr at 2.43 Å. One Ta lies on a 7-fold site of Hf, with 7 O at 1.94 to 2.18 Å. A 3-fold site of O is empty, 1.10 Å from the O and 5.32 Å from the Ta. A 7-fold site of Hf is empty, 1.58 Å from the O and 3.45 Å from the Ta. The two empty sites are 2.04 Å apart. Those two atoms are 4.47 Å apart.", "relaxation_energy_eV": {"HSE06": 3.99, "DD-r²SCAN": 4.2, "HISS": 4.38, "r²SCAN": 3.67}, "phonon_energy_meV": {"HSE06": 33, "DD-r²SCAN": 33, "HISS": 34, "r²SCAN": 32}, "Huang_Rhys_factor": {"HSE06": 120.0, "DD-r²SCAN": 120.0, "HISS": 120.0, "r²SCAN": 110.0}}], "electron_capture": {"reaction": "Ta_Hf–v_Hf(+1) + e⁻ → Ta_Hf–v_Hf(0)", "centre": "attractive", "energy_released_eV": {"HSE06": 4.14, "DD-r²SCAN": 4.66, "HISS": 4.5, "r²SCAN": 3.87}, "barrier_rests_on_an_extended_curve_in": "HSE06, DD-r²SCAN, HISS and r²SCAN", "barrier_on_the_curves_eV": {"HSE06": 0.01, "DD-r²SCAN": 0.0, "HISS": 0.03, "r²SCAN": 0.0}, "Marcus's_barrier_eV": {"HSE06": 0.07, "DD-r²SCAN": 0.12, "HISS": 0.04}, "emitted_light_eV": {"HSE06": 0.15, "DD-r²SCAN": 0.46, "HISS": 0.12, "r²SCAN": 0.19}, "no_cross_section": "No usable electron–phonon coupling was obtained."}, "hole_capture": {"reaction": "Ta_Hf–v_Hf(0) + h⁺ → Ta_Hf–v_Hf(+1)", "centre": "neutral", "energy_released_eV": {"HSE06": 1.48, "DD-r²SCAN": 1.67, "HISS": 2.0, "r²SCAN": 0.6}, "Marcus's_barrier_eV": {"HSE06": 0.23, "DD-r²SCAN": 0.22, "HISS": 0.2}, "absorbed_light_that_frees_the_carrier_eV": {"HSE06": 5.47, "DD-r²SCAN": 5.87, "HISS": 6.38, "r²SCAN": 4.27}, "doubts_on_the_cross_section": "The coupling was taken at a minimum beyond the stretch over which the curves follow one orbital, so it may be another orbital's.", "direct_multiphonon_cross_section_at_300_K_cm²": {"HSE06": 7.6e-23, "DD-r²SCAN": 6.9e-22, "HISS": 4e-23, "r²SCAN": "under 1e-24"}, "its_range_among_the_hybrids_in_decades": 1.2, "in_HSE06": {"coupling_eV_per_u½Å": 0.0042, "coupling_taken_at": "Ta_Hf–v_Hf(+1)", "Sommerfeld_factor_at_300_K": 1.0, "coefficient_at_300_K_cm³_per_s": 5.6e-16, "cross_section_cm²": {"150 K": "under 1e-24", "450 K": 1.2e-20}, "its_activation_energy_near_300_K_eV": 0.39}}, "agreement_between_methods": {"the_level_lies": {"in the gap's lower half": "HSE06, DD-r²SCAN, HISS and r²SCAN"}, "the_lower_barrier_on_the_curves_is": {"the electron's": "HSE06, DD-r²SCAN, HISS and r²SCAN"}, "the_electron's_capture_is": {"inverted": "HSE06, DD-r²SCAN, HISS and r²SCAN"}, "the_hole's_capture_is": {"not inverted": "HSE06, DD-r²SCAN, HISS and r²SCAN"}, "range_of_λ_among_the_hybrids_as_percent_of_its_mean": 15}, "atoms_in_HSE06": {"orbital_that_takes_the_carrier": "By Löwdin's projections at x = 0.44 and one k-point, which can make like atoms differ, it has 41% on O1 (mostly p), 27% on O2 (mostly p) and 15% on O3 (mostly p), and 2% on the half of the atoms that is furthest from the defect.", "bonds_and_near_distances_that_change_most_Å_from_+1_to_0": ["O1–O2 1.420 → 2.970", "Zr1–O1 3.496 → 2.428", "O3–O2 2.297 → 3.091", "O2–O6 4.026 → 4.461", "O13–O2 4.345 → 4.751", "O2–Zr2 2.193 → 1.934", "Zr3–O2 2.234 → 1.980", "O3–Hf2 2.135 → 2.274", "O3–O1 1.430 → 1.308"], "columns": "atom | place at x = 0, in Å from the defect's middle | move to x = 1, in Å | moments at x = 0 and 1, in μB | Bader charges likewise", "nearest_atoms": ["Ta1 | 2.07 -2.39 0.11 | -0.01 0.03 0.00 | 0.00 0.00 | 3.11 3.11", "O1 | -0.13 0.86 0.34 | -0.21 0.49 -0.88 | 0.00 0.58 | -0.07 -0.28", "O2 | 0.07 0.96 1.74 | -0.06 -0.08 0.63 | 0.00 0.00 | -0.72 -1.27", "O3 | 1.16 0.90 -0.28 | -0.23 0.12 -0.29 | 0.00 0.33 | -0.73 -0.53", "O4 | 0.87 -1.60 1.43 | -0.02 0.02 -0.01 | 0.00 0.00 | -1.27 -1.28", "O5 | 1.29 -4.10 -0.46 | -0.01 0.02 0.00 | 0.00 0.00 | -1.33 -1.33", "O6 | 0.78 -1.68 -1.21 | -0.01 0.04 -0.01 | 0.00 0.01 | -1.30 -1.30", "O7 | 3.16 -1.06 -1.09 | -0.03 0.03 0.00 | 0.00 0.00 | -1.35 -1.36", "O8 | 3.81 -3.39 -0.58 | 0.00 0.02 0.02 | 0.00 0.00 | -1.36 -1.36", "O9 | 2.67 -3.47 1.88 | -0.02 0.01 0.00 | 0.00 0.00 | -1.35 -1.35", "O10 | 3.37 -1.11 1.36 | -0.02 0.00 -0.01 | 0.00 0.00 | -1.37 -1.37", "O11 | -2.09 3.65 -1.10 | 0.00 0.02 -0.01 | 0.00 0.00 | -1.41 -1.41", "O12 | -2.03 -1.14 1.48 | -0.01 0.01 -0.03 | 0.00 0.00 | -1.30 -1.30", "Hf1 | -3.33 2.66 0.26 | 0.02 0.01 0.00 | 0.00 0.00 | 2.75 2.75", "Zr1 | -0.79 2.69 -2.56 | 0.02 -0.05 0.02 | 0.00 0.01 | 2.71 2.72", "O13 | -2.23 -1.20 -1.25 | 0.00 -0.01 -0.01 | 0.00 0.00 | -1.31 -1.31", "Hf2 | 2.17 2.72 0.20 | 0.01 0.03 0.00 | 0.00 0.02 | 2.77 2.76", "Zr2 | -0.90 2.68 2.70 | 0.03 -0.11 0.02 | 0.00 0.00 | 2.75 2.72", "Zr3 | 1.81 -0.13 2.61 | -0.09 0.06 0.05 | 0.00 0.00 | 2.75 2.73"]}, "curves_in_HSE06": {"columns": "x | Q in u½Å | the cell's energy in eV above its own minimum, of Ta_Hf–v_Hf(+1) | of Ta_Hf–v_Hf(0). Brackets mark a point that the curve leaves out, as one charge's electrons are changing their state there or before it, and a dash one that wasn't obtained.", "points": ["-0.23 | -1.41 | 2.663 | –", "-0.18 | -1.12 | 1.450 | (5.361)", "-0.13 | -0.79 | 0.625 | (4.529)", "-0.10 | -0.58 | 0.302 | (4.189)", "0.00 | 0.00 | 0.000 | (3.705)", "0.11 | 0.67 | 0.222 | 2.951", "0.22 | 1.35 | 0.647 | 2.017", "0.33 | 2.02 | 1.071 | 1.394", "0.44 | 2.69 | 1.431 | 0.994", "0.56 | 3.36 | 1.709 | 0.697", "0.67 | 4.04 | 1.877 | 0.434", "0.78 | 4.71 | 1.983 | 0.203", "0.89 | 5.38 | 2.065 | 0.052", "1.00 | 6.05 | 2.152 | 0.000", "1.18 | 7.16 | 2.395 | 0.171", "1.33 | 8.08 | (2.838) | 0.660", "1.46 | 8.86 | – | 1.465", "1.58 | 9.56 | – | 2.670"]}, "host_crystal": {"primitive_cell_Å": ["0.0000 5.0511 0.0000", "-0.0077 0.0000 5.0781", "5.2654 0.0000 -0.0080"], "supercell_matrix": [[-2, 1, -1], [1, -2, -1], [-1, -2, 1]], "nearest_image_Å": 12.5, "means_over_directions_in_r²SCAN": {"optical_permittivity": 4.88, "static_permittivity": 23.6, "mean_longitudinal_optical_phonon_meV": 83}, "masses_of_one_band_and_valley_in_HSE06": {"electron": {"density_of_states": 1.8, "harmonic_mean": 1.8}, "hole": {"density_of_states": 2.5, "harmonic_mean": 1.7}}}, "notes_on_the_results": {"notes_with_values_in_HSE06_unless_they_name_another_method": ["At the other charge's structure Ta_Hf–v_Hf(+1) has a lower electronic state than the one whose values are given: by 0.83 eV in HSE06 (net spin 2 μB), 1.03 eV in DD-r²SCAN (net spin 2 μB), 1.19 eV in HISS (net spin 2 μB) and 0.53 eV in r²SCAN (net spin 2 μB).", "When the lowest Ta_Hf–v_Hf(0) was given a hole, it relaxed to a state 0.58 eV above the lowest Ta_Hf–v_Hf(+1).", "In HSE06, DD-r²SCAN, HISS and r²SCAN the carrier changes its orbital on the defect between the minima. The curves keep to one orbital, so barriers beyond that change are less sure.", "In HSE06, DD-r²SCAN, HISS and r²SCAN an atom moves by over 0.6 Å, so one straight vibration describes the change only roughly."]}, "run_times": ["HSE06 relaxation and search for lower electronic states in our DFT code, 4 runs (143 atoms): 31 to 60 s each on one H100.", "HSE06 in our DFT code: both charges' relaxations, the points of both curves, and the searches for lower electronic states (143 atoms): 417 s on one H100.", "HSE06 relaxation of the perfect supercell, and band edges in the primitive cell, in our DFT code (144 atoms): 24 s on one H200.", "HSE06 electron–phonon couplings with the band edges in our DFT code (143 atoms): 63 s on one H100.", "DD-r²SCAN in our DFT code: both charges' relaxations, the points of both curves, and the searches for lower electronic states (143 atoms): 534 s on one H100.", "DD-r²SCAN relaxation of the perfect supercell, and band edges in the primitive cell, in our DFT code (144 atoms): 24 s on one H200.", "HISS in our DFT code: both charges' relaxations, the points of both curves, and the searches for lower electronic states (143 atoms): 568 s on one H100.", "HISS relaxation of the perfect supercell, and band edges in the primitive cell, in our DFT code (144 atoms): 34 s on one H200.", "r²SCAN in our DFT code: both charges' relaxations, the points of both curves, and the searches for lower electronic states (143 atoms): 1,382 s on 32 vCPUs (Intel Xeon 6975P-C).", "r²SCAN relaxation of the perfect supercell, and band edges in the primitive cell, in our DFT code (144 atoms): 17 s on 32 vCPUs (AMD EPYC)."]}